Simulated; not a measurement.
{"formula": "Nb2NiGe", "space_group": "P2_1/m", "property": "magnetic ground state among collinear orders", "method": {"name": "r²SCAN", "program": "dft", "known_error": "On metals of V to Ni other than oxides and halides in our tests, it told rightly whether a magnet has a net moment or is an antiferromagnet in 82 of 96, made strong magnets' net moments 14% too large on average, and gave moments to 13 of 22 that have no magnetic order. Its competing phases and elements may have used any of our builds. Put on one zero, their energies agreed within 0.13 meV per atom in nine of ten, but about one magnetic run in fifty ended in another state."}, "notes": ["The moments are spins alone, and a site's is that within a sphere whose radius is about 0.4 of its atom's shortest bond.", "A label such as Nb1 counts that element's sites, in the structure's order.", "Moments that are too large can reverse the polarisation's sign, as they do in iron.", "In our tests r²SCAN made most magnetic metals' net moments too large, a few by over half. A weak moment can be several times too large, and even a large one may not be real."], "caution": "Some of these results are doubtful; see the notes after them.", "values": {"magnetic_order": "ferromagnetic", "kind_of_order_is_decided_in_this_method": false, "net_moment_μB_per_formula_unit": 0.45, "magnetisation_T": 0.084, "site_moments_μB": {"Nb1": 0.12, "Ni": 0.24}, "spin_polarisation_at_fermi_level_percent": -20, "list_of_orders": [{"order": "parallel spins", "energy_meV_per_magnetic_atom": 0}, {"order": "spins opposed in all of the Ni–Ni pairs at 4.35 Å", "energy_meV_per_magnetic_atom": 2.8}, {"order": "no moments", "energy_meV_per_magnetic_atom": 3.9}]}, "structure": {"cell": {"a": 5.128, "b": 3.638, "c": 7.094, "beta": 110.25}, "sites": [["Nb", "2e", 0.1922, 0.25, 0.427], ["Nb", "2e", 0.2022, 0.25, 0.9206], ["Ni", "2e", 0.6589, 0.25, 0.2964], ["Ge", "2e", 0.6484, 0.25, 0.7873]], "relaxed_in": "r²SCAN", "starting_structure": "a calculated one from the Alexandria database"}, "ground_state": {"method": "r²SCAN", "program": "dft", "energy_above_hull_meV_per_atom": 77}, "notes_on_the_results": {"notes": ["By their coarse meshes of k-points, the list's energies can be several meV off.", "The polarisation is averaged over about 0.1 eV, and is negative since it favours the minority spin.", "The magnetic order is undecided, since the lowest states are too close to rank with confidence. One of them has no moments, and the values are for another. DFT often gives a metal weak moments that the real one lacks, so this one's may not be real.", "No state is clearly lower than this one, of those found from 13 collinear starts. The list's distances and energies, per Ni, are from rougher runs with fewer k-points, on the structure relaxed from parallel spins. With the two compared states relaxed and with the full k-points, the best other state, which has no moments, lies 0.6 meV per Ni higher. One rougher run, whose opposed spins are slight within the atomic spheres, ended 1.3 meV per Ni above parallel spins, and isn't counted among the other states."]}}